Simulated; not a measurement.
{"about": "The threshold displacement energy is the least kinetic energy that one atom of a crystal has to be given for a defect to be left behind. It decides which ions and electrons damage the crystal in plasma etching, ion implantation and electron microscopy, and it depends strongly on the direction of the kick. This record gathers one atom's thresholds in all the directions that were calculated, each of which has a record of its own. Simulators of implantation and radiation damage take the mean over directions. The damage may be among any of the crystal's elements, and not only the struck one.", "case": "O, bonded to 3 Hf, in HfO2 (monoclinic baddeleyite structure)", "method": "Born–Oppenheimer molecular dynamics in r²SCAN, in VASP (plane waves to 400 eV, the PAW files Hf_pv, O_GW_new, the Γ point alone, no spin, and Gaussian smearing of 0.1 eV), in a cell of 192 atoms at the lattice constants of r²SCAN. One atom of the relaxed crystal is given the kick, and our own velocity Verlet integrator moves the atoms on VASP's forces. Friction on the half of the atoms that lie farthest from the kick stands in for the rest of the crystal. A trajectory ends once every atom is back on a site of its own element, though not necessarily its first one, or once the damage has stopped changing. What is left is then relaxed, and counts as damage if an atom is still out of place and the cell lies over 0.5 eV above the perfect one. The kick is raised in strides of 20%, or more while no atom gets far, and the first stride that leaves damage is halved. Where an atom first went over 1.8 bonds and came back, at under two thirds of the threshold, the kicks 9.5% on either side are tried too.", "limits": "The nuclei are classical and start at rest, with no thermal or zero-point motion, which would blur the threshold. The electrons stay in their lowest state without spin, so excited states and doping play no part. The cell as a whole is neutral, though a vacancy and an interstitial in it can take opposite charges. Damage counts as lasting if it's still there at the end, however small the barrier to its healing, so much of it may not survive at room temperature. A stronger kick doesn't always leave more damage, and a narrow window of damage can be missed between the kicks that were tried, or below them.", "tests_of_the_method": "The cell's size, the friction and the rules for ending a trajectory were tested without DFT, on 180 thresholds in eight classical models of Si, diamond, SiC, GaN, CdTe, quartz and MgO, against longer runs in cells of about 4,000 atoms with no friction, and with the damage relaxed in both. Of the thresholds for any damage, 60% were the same and 86% within 20%, but 8% differed by over a factor of 1.5, and those for a vacancy and an interstitial did about as well. In the same models a search in steps of 9.5% found a lower window of damage in a tenth of the cases, a median 30% lower. The PAW files' errors at short range are from two free atoms' energy in r²SCAN, in VASP at 400 eV, less that with all electrons, in PySCF. Of 24 relaxed vacancy–interstitial pairs that were drawn at random (in Al2O3, AlN, GaAs, Ge, MgO, Si3N4, SiC, SiGe, SiO2), and run for 0.5 ps at about 250 K, 24 lasted. ", "lab_check": "In oxides this method missed its check against measurements. It sets r²SCAN's least threshold for a vacancy and an interstitial, over 10 to 16 directions, against one study's least threshold for each atom, as measured by irradiation with electrons: Al in Al2O3, 16.4 against 18 eV (−9%, Radiation Effects 74, 181 (1983)); O in Al2O3, 21.6 against 76 eV (−72%, Radiation Effects 74, 181 (1983)); O in MgO, 19.7 against 49 eV (−60%, J. Chem. Phys. 90, 807 (1989)). Other measurements for O in Al2O3 run from 40 to 90 eV. The median error is 60%, against a pass mark of 25%. Of the 3 pairs whose measured values differ by a factor of 1.5 or more, 3 are in the right order, against a mark of 80%, and the error in their log ratios is 81% of those ratios' size, against a mark of 50%. That is 3 of the 6 atoms that were planned, and the rest were left out for their cost and their little use in chips. Our damage may be among any element and has to last only a picosecond or less, whereas a measurement is put down to one element, and sees only defects that last far longer. The cause of the miss isn't known. These lowest pairs were each run for 0.5 ps at about 280 K and at 890 K. That of O in Al2O3 healed in one of its two runs, but the next lowest, at 23.7 eV, lasted, as did the other two.", "crystal_in_r²SCAN": {"name": "HfO2 (monoclinic baddeleyite structure)", "axes_in_which_directions_are_indexed_Å": {"a": [5.091, 0.0, -0.01], "b": [0.0, 5.159, 0.0], "c": [-0.857, 0.0, 5.198]}, "volume_per_atom_Å³": 11.37, "masses_Da": {"Hf": 178.49, "O": 16.0}, "shortest_distance_between_the_supercell's_images_Å": 13.4, "the_struck_atom's_bonds_Å": {"Hf": [2.03, 2.04, 2.13]}, "the_struck_atom's_Bader_charge": -1.28, "mean_Bader_charges": {"Hf": 2.63, "O": -1.32}}, "threshold_in_r²SCAN_for_any_lasting_damage": {"least_found": {"eV": 21.6, "direction": "about 3° off [0 1 0], 40° from pointing at a bonded neighbour"}, "mean_over_random_directions": {"eV": 43.3, "standard_error_eV": 8.5, "standard_error_as_percent": 20, "directions": 6}}, "threshold_in_r²SCAN_for_a_vacancy_and_an_interstitial": {"least_found": {"eV": 21.6, "direction": "about 3° off [0 1 0], 40° from pointing at a bonded neighbour"}, "mean_over_random_directions": {"eV": 43.3, "standard_error_eV": 8.5, "standard_error_as_percent": 20, "directions": 6}}, "by_direction_in_r²SCAN": [{"direction": "about 3° off [1 0 0], 34° from pointing at a bonded neighbour", "unit_vector": [0.999, 0.046, 0.022], "for_any_lasting_damage_eV": 26.0, "for_a_vacancy_and_an_interstitial_eV": 26.0}, {"direction": "about 3° off [0 1 0], 40° from pointing at a bonded neighbour", "unit_vector": [-0.039, 0.999, -0.035], "for_any_lasting_damage_eV": 21.6, "for_a_vacancy_and_an_interstitial_eV": 21.6}, {"direction": "about 3° off [0 0 1], 69° from pointing at a bonded neighbour", "unit_vector": [-0.143, -0.048, 0.989], "for_any_lasting_damage_eV": 23.7, "for_a_vacancy_and_an_interstitial_eV": 23.7, "doubts": ["Some of these results are doubtful; see the notes after them."], "notes_on_the_results": {"doubts": ["At 24.8 eV the total energy drifted by +1.0 eV, or 4% of the kick."]}}, {"direction": "about 3° off [−1 0 0], 59° from pointing at a bonded neighbour", "unit_vector": [-0.999, -0.041, -0.03], "for_any_lasting_damage_eV": 41.0, "for_a_vacancy_and_an_interstitial_eV": 41.0, "doubts": ["Some of these results are doubtful; see the notes after them."], "notes_on_the_results": {"doubts": ["At 39.1 eV a Hf–O distance fell to 1.29 Å, where these PAW files put two free atoms' energy 1.4 eV (4% of the kick) over that with all electrons.", "At 42.8 eV a Hf–O distance fell to 1.27 Å, where these PAW files put two free atoms' energy 1.7 eV (4% of the kick) over that with all electrons."]}}, {"direction": "about 3° off the line of one of its bonds, towards that neighbour, 3° from pointing at a bonded neighbour", "unit_vector": [-0.592, 0.752, 0.289], "for_any_lasting_damage_eV": 34.2, "for_a_vacancy_and_an_interstitial_eV": 34.2, "doubts": ["Some of these results are doubtful; see the notes after them."], "notes_on_the_results": {"doubts": ["At 32.6 eV a Hf–O distance fell to 1.19 Å, where these PAW files put two free atoms' energy 2.9 eV (9% of the kick) over that with all electrons.", "At 35.7 eV a Hf–O distance fell to 1.17 Å, where these PAW files put two free atoms' energy 3.3 eV (9% of the kick) over that with all electrons."]}}, {"direction": "about 3° off the line of one of its bonds, away from that neighbour, 33° from pointing at a bonded neighbour", "unit_vector": [0.558, -0.781, -0.282], "for_any_lasting_damage_eV": 28.4, "for_a_vacancy_and_an_interstitial_eV": 28.4}, {"direction": "random direction 1, along [−0.48 0.21 1], 46° from pointing at a bonded neighbour", "unit_vector": [-0.525, 0.174, 0.833], "for_any_lasting_damage_eV": 84.8, "for_a_vacancy_and_an_interstitial_eV": 84.8, "doubts": ["Some of these results are doubtful; see the notes after them."], "notes_on_the_results": {"doubts": ["At 81.0 eV a Hf–O distance fell to 1.09 Å, where these PAW files put two free atoms' energy 4.7 eV (6% of the kick) over that with all electrons.", "At 88.7 eV a Hf–O distance fell to 1.09 Å, where these PAW files put two free atoms' energy 4.7 eV (5% of the kick) over that with all electrons."]}}, {"direction": "random direction 2, along [0.28 −0.91 −1], 45° from pointing at a bonded neighbour", "unit_vector": [0.312, -0.637, -0.704], "for_any_lasting_damage_eV": 37.4, "for_a_vacancy_and_an_interstitial_eV": 37.4, "doubts": ["Some of these results are doubtful; see the notes after them."], "notes_on_the_results": {"doubts": ["At 39.1 eV a Hf–O distance fell to 1.29 Å, where these PAW files put two free atoms' energy 1.4 eV (4% of the kick) over that with all electrons."]}}, {"direction": "random direction 3, along [0.79 −1 0.68], 33° from pointing at a bonded neighbour", "unit_vector": [0.484, -0.722, 0.494], "for_any_lasting_damage_eV": 28.4, "for_a_vacancy_and_an_interstitial_eV": 28.4}, {"direction": "random direction 4, along [1 −0.98 0.34], 17° from pointing at a bonded neighbour", "unit_vector": [0.668, -0.702, 0.246], "for_any_lasting_damage_eV": 41.0, "for_a_vacancy_and_an_interstitial_eV": 41.0, "doubts": ["Some of these results are doubtful; see the notes after them."], "notes_on_the_results": {"doubts": ["At 39.1 eV a Hf–O distance fell to 1.20 Å, where these PAW files put two free atoms' energy 2.8 eV (7% of the kick) over that with all electrons.", "At 42.8 eV a Hf–O distance fell to 1.18 Å, where these PAW files put two free atoms' energy 3.1 eV (7% of the kick) over that with all electrons."]}}, {"direction": "random direction 5, along [−1 −0.35 0.36], 68° from pointing at a bonded neighbour", "unit_vector": [-0.9, -0.303, 0.314], "for_any_lasting_damage_eV": 34.2, "for_a_vacancy_and_an_interstitial_eV": 34.2}, {"direction": "random direction 6, along [0.56 1 0.7], 55° from pointing at a bonded neighbour", "unit_vector": [0.335, 0.77, 0.543], "for_any_lasting_damage_eV": 34.2, "for_a_vacancy_and_an_interstitial_eV": 34.2}], "structures": {"about": "Lengths are in Å, positions are Cartesian, and atoms are counted from 0.", "primitive_cell": {"symbols": ["Hf", "Hf", "Hf", "Hf", "O", "O", "O", "O", "O", "O", "O", "O"], "cell": [[5.0915, 0.0, -0.0104], [0.0, 5.1587, 0.0], [-0.8572, 0.0, 5.1976]], "positions": [[0.4599, 0.216, 4.1151], [3.7744, 4.9427, 1.0721], [3.3457, 2.7954, 3.6709], [0.8885, 2.3634, 1.5163], [0.2476, 3.8289, 0.1092], [3.9866, 1.3299, 5.078], [4.4152, 1.2495, 2.4792], [-0.181, 3.9092, 2.708], [2.0543, 0.856, 0.8077], [2.1799, 4.3027, 4.3795], [2.6085, 3.4354, 1.7807], [1.6257, 1.7234, 3.4065]]}, "struck_atom_of_the_primitive_cell": 8, "supercell_in_primitive_vectors": [[2, 0, 2], [1, -1, -2], [2, 2, 0]], "struck_atom_of_the_supercell": {"number": 8, "starts_at": [2.055, 0.856, 0.809]}}, "run_times": ["a leg of a r²SCAN trajectory in VASP, 200 runs (192 atoms): 429 to 8,180 s each on 32 vCPUs (AMD EPYC, Intel Xeon).", "r²SCAN relaxation after a trajectory, in VASP, 16 runs (192 atoms): 775 to 2,131 s each on 32 vCPUs (AMD EPYC, Intel Xeon)."]}